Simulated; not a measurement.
{"formula": "LaYO3", "space_group": "P2_1/m", "property": "relaxed structure and formation energy", "method": {"name": "r²SCAN", "program": "dft", "known_error": "On oxides and halides in our tests, it missed measured formation enthalpies by 0.07 eV per atom and volumes by 1% on average. Its competing phases and elements may have used any of our builds. Put on one zero, their energies agreed within 0.13 meV per atom in nine of ten, but about one magnetic run in fifty ended in another state."}, "notes": ["A learned potential took the relaxation's first steps, and DFT finished it. No distortion of lower symmetry was looked for, except any that an order of spins or orbitals brings, so the crystal may be unstable against one.", "The hull is built from a list of measured and predicted phases of these elements, in the same method. Most of those were relaxed by a learned potential and then loosely by DFT, which in a few left the potential's cell as it was.", "In our tests the cohesive energies of 22 transition metals missed by 0.4 eV per atom on average, and a compound carries its elements' errors in proportion.", "A label such as O1 counts that element's sites, in the structure's order.", "The formation energy is relative to double hcp La, hcp Y (ferromagnetic in r²SCAN, unlike the real metal; the moments lower that metal by about 40 meV per Y atom) and O₂ molecules.", "The gap in r²SCAN is typically 20 to 30% too narrow, by our tests."], "values": {"formation_energy_eV_per_atom": -3.681, "energy_above_hull_meV_per_atom": 97, "cohesive_energy_eV_per_atom": 7.0, "band_gap_eV": 3.24, "gap_is_direct": false, "least_direct_gap_eV": 3.25, "density_g_per_cm3": 4.9, "volume_Å3_per_atom": 18.71, "magnetic_order": "none", "dimensions_of_bonding": 3, "is_polar": false, "nearest_neighbours_Å": {"Y–O": 2.15, "La–O": 2.38}, "neighbours": {"La": "7 O at 2.38 to 2.79 Å", "Y": "5 O at 2.15 to 2.30 Å", "O1": "1 Y at 2.17 Å and 3 La (1 at 2.54 and 2 at 2.59 Å)", "O2": "3 Y (2 at 2.22 and 1 at 2.30 Å) and 1 La at 2.79 Å", "O3": "1 Y at 2.15 Å and 3 La (2 at 2.38 and 1 at 2.40 Å)"}, "shortest_distances_of_other_pairs_Å": {"Y–Y": 3.43, "La–Y": 3.58, "La–La": 3.9}, "lowest_mixture_of_other_formulas": [{"formula": "La2O3", "space_group": "P-3m1", "share_of_atoms": 0.5, "formation_energy_eV_per_atom": -3.683, "structure_is_from": "the Materials Project"}, {"formula": "Y2O3", "space_group": "Ia-3", "share_of_atoms": 0.5, "formation_energy_eV_per_atom": -3.871, "structure_is_from": "the Materials Project"}], "energy_above_that_mixture_meV_per_atom": 97}, "structure": {"cell": {"a": 5.818, "b": 3.965, "c": 8.258, "beta": 100.87}, "sites": [["La", "2e", 0.2248, 0.25, 0.3928], ["Y", "2e", 0.3946, 0.25, 0.833], ["O", "2e", 0.0651, 0.25, 0.6587], ["O", "2e", 0.4341, 0.25, 0.1156], ["O", "2e", 0.5532, 0.25, 0.6183]], "relaxed_in": "r²SCAN", "before_relaxation": {"source": "a calculated one from the Alexandria database", "space_group": "P2_1/m", "cell": {"a": 5.844, "b": 3.977, "c": 8.347, "beta": 101.27}, "sites": [["La", "2e", 0.2243, 0.25, 0.3948], ["Y", "2e", 0.3974, 0.25, 0.8326], ["O", "2e", 0.0664, 0.25, 0.6566], ["O", "2e", 0.4301, 0.25, 0.1142], ["O", "2e", 0.5559, 0.25, 0.6176]]}}, "notes_on_the_results": {"notes": ["Through its 7 O, La shares edges with 6 La and 3 Y, and corners with 3 Y. Through its 5 O, Y shares edges with 3 La and 2 Y, and corners with 3 La and 2 Y (Y–O–Y 126°).", "Another structure of this formula, one from the Materials Project in space group Pnma, lies 81 meV per atom below the crystal. That structure has a formation energy of −3.761 eV per atom and 15.3 Å³ per atom, and is listed with 20 atoms in its primitive cell. On its own mesh of k-points, that structure's gap is 5.0 eV in r²SCAN. The Materials Project or the COD lists a sample in that space group.", "No moments survive from a start with parallel spins.", "The band gap is indirect, from a point near k = (0.5, 0.19, −0.5) to Γ. The least direct gap lies at Γ. Here k is in the reciprocal axes of the conventional cell."]}, "run_times": {"relaxation_and_ground_state": ["The learned potential PET-MAD, first guess at the structure, which DFT may not use (10 atoms): 13 s on 4 vCPUs (AMD EPYC).", "r²SCAN single point, 2 runs (10 atoms): 11 s (48 k-points, spin-polarised) and 11 s (210 k-points) on 4 vCPUs (AMD EPYC).", "r²SCAN relaxation (10 atoms, 48 k-points, 6 steps): 14 s on 4 vCPUs (AMD EPYC).", "r²SCAN single point with band energies, 2 runs (10 atoms, 48 k-points): 5 s (bands at 23 k-points) and 15 s (bands at 110 k-points) on 4 vCPUs (AMD EPYC).", "Together these used 4.6 vCPU-minutes."]}}